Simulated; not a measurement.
{"property": "how strain changes a hop's barrier", "host": "SiGe ordered as zinc blende", "formula": "SiGe", "defect": "an interstitial Hf", "symbol": "Hf_i", "method": "Plane-wave PAW DFT, in a supercell of 256 sites with one k-point away from Γ, Gaussian smearing of 0.01 eV and no symmetry, at 0 K and without vibrations, dispersion or spin–orbit coupling. The starts are the lowest form and the highest saddle of the lowest path for long-range travel that a search with elastic bands had found in r²SCAN, without strain and with an older build. r²SCAN relaxed the atoms to 0.005 eV/Å without strain, and to 0.01 at each strain of the series. The saddle, to twice those forces, came from a minimum-mode search that tested its curvature and order once but not its ends, and was mostly followed by relaxations across that mode and our own Newton steps along it. HSE06 and PBEsol each moved the atoms again, without strain. Each method has its own lattice and elastic constants, and its cutoff's middle is 450 eV in r²SCAN, 390 eV in HSE06 and 390 eV in PBEsol. Each relaxed cell was searched for lower electronic states, with an open shell's net spin held. A strained one starts from the unstrained structure and magnetic order, so another form may come lower under strain. Dipoles come from the stress less the perfect supercell's, averaged over the defect's own symmetry. Charged formation energies have Kumagai and Oba's correction, with r²SCAN's static permittivity and its slope in the strain. Their dipoles take the band edge's own slope, in place of the program's estimated offset. A barrier is a plain difference of energies.", "known_error": "This kind missed its check against measurements. The main methods missed five measured migration volumes, all small, by 93% of their mean size on average. Only one was in a host with a gap, germanium, where r²SCAN has the right sign but over twice the size. No saddle's anisotropy was checked. A migration volume can depend on the supercell's size, mostly in oxides and Ge. In r²SCAN a larger supercell changed 13 of 77 migration volumes by over 10% and 0.5 Å³, with a median of 19% among those. Ten of them were among the 32 in oxides, and two among the five in Ge.", "definitions": "Strain and stress are positive in tension. The conventional cell's a lies along x and its b in the plane of x and y, and tensors are listed as xx, yy, zz, yz, xz and xy. The elastic dipole is minus the formation energy's slope in the strain, with the atoms' chemical potentials fixed. The relaxation volume is that energy's slope in the pressure, where 1 Å³ is 6.24 meV/GPa. It's the crystal's change of volume at a fixed number of sites. An atom's listed neighbours are only its nearest, and may leave out bonds that are over about a tenth longer. A charged defect's values depend on where its electrons go, and have the Fermi level tied to the valence band's top unless they name the conduction band. Where a strain splits either edge, dipoles and slopes take its mean. The barrier is the saddle's energy over the lowest form's, which needn't lie beside it, and leaves out the defect's formation. The migration dipole is the saddle's less the mean over the lowest form's orientations, and a positive migration volume means that pressure raises the barrier. Under biaxial strain the crystal is a film on the named plane with a free face, and under uniaxial stress a bar along the named direction with free sides, both by linear elasticity. Slopes are for the printed orientation under each equivalent plane or direction. The series takes at each sign the one that lowers the energy most, as if the defect could turn, and does so for the form and the saddle separately, so it gives the easiest copy of this hop, which needn't be enough for long-range travel. The barrier's slopes hold only while a strain splits the lowest form's orientations by less than kT.", "notes": ["By the search, a change of spin on the way could lower the barrier.", "This charge needn't be the stable one at a given Fermi level.", "The series changes the barrier by more than the margin at which the search met another form. No such rival was strained, so at the larger strains this needn't be the barrier to travel."], "host_crystal": {"space_group": "F-43m", "a_b_c_Å": {"r²SCAN": [5.547, 5.547, 5.547], "HSE06": [5.551, 5.551, 5.551], "PBEsol": [5.54, 5.54, 5.54]}, "volume_per_atom_Å3": {"r²SCAN": 21.33, "HSE06": 21.38, "PBEsol": 21.25}, "bulk_modulus_GPa": {"r²SCAN": 84, "HSE06": 85, "PBEsol": 81}, "elastic_constants_in_r²SCAN_GPa": {"C11": 149, "C12": 52, "C44": 77}, "band_gap_eV": {"r²SCAN": 0.77, "HSE06": 1.1, "PBEsol": 0.46}, "gap_under_pressure_meV_per_GPa": {"r²SCAN": -17.5, "HSE06": -17.6, "PBEsol": -19.4}}, "lowest_form": {"charge": 1, "net_spin_μB": 3, "structure_in_r²SCAN": {"point_group_within_0.04_Å": "-43m", "in_words": "One Hf lies between the sites, with 4 Si at 2.54 Å and 6 Ge at 2.87 Å. The largest moments, in μB, are 0.88 on Hf, 0.13 on Ge, 0.13 on Ge and 0.13 on Ge.", "nearest_atoms_Å": ["Hf 0.00 0.00 0.00", "Si 1.47 -1.47 -1.47", "Si -1.47 1.47 -1.47", "Si -1.47 -1.47 1.47", "Si 1.47 1.47 1.47", "Ge 0.00 -2.87 0.00", "Ge 2.87 0.00 0.00", "Ge -2.87 0.00 0.00", "Ge 0.00 2.87 0.00", "Ge 0.00 0.00 2.87", "Ge 0.00 0.00 -2.87"]}, "Bader_charges_and_volumes_in_r²SCAN": "Hf +1.24 e and 15.3 Å³; the perfect host's Ge -0.35 e and 23.4 Å³; the perfect host's Si +0.35 e and 19.2 Å³", "elastic_dipole_eV": {"r²SCAN": [9.1, 9.1, 9.1, 0.0, 0.0, 0.0], "HSE06": [8.9, 8.9, 8.9, 0.0, 0.0, 0.0], "PBEsol": [7.9, 7.9, 7.9, 0.0, 0.0, 0.0]}, "relaxation_volume_Å3": {"r²SCAN": 17.2, "HSE06": 16.7, "PBEsol": 15.6}, "relaxation_volume_with_the_Fermi_level_at_the_conduction_band_Å3": {"r²SCAN": 14.4, "HSE06": 13.9, "PBEsol": 12.5}}, "saddle": {"charge": 1, "net_spin_μB": 3, "structure_in_r²SCAN": {"point_group_within_0.04_Å": "3m", "in_words": "One Hf lies between the sites, with 3 Si at 2.56 Å and 3 Ge at 2.59 Å. The largest moments, in μB, are 0.88 on Hf, 0.15 on Si, 0.15 on Si and 0.15 on Si.", "nearest_atoms_Å": ["Hf 0.00 0.00 0.00", "Si -2.31 -0.78 0.78", "Si 0.78 2.31 0.78", "Si 0.78 -0.78 -2.31", "Ge -0.77 0.77 2.35", "Ge -0.77 -2.35 -0.77", "Ge 2.35 0.77 -0.77"]}, "Bader_charges_and_volumes_in_r²SCAN": "Hf +1.21 e and 16.5 Å³", "elastic_dipole_eV": {"r²SCAN": [15.3, 15.3, 15.3, 2.6, -2.6, 2.6], "HSE06": [15.4, 15.4, 15.4, 2.4, -2.4, 2.4], "PBEsol": [13.8, 13.8, 13.8, 2.6, -2.6, 2.6]}, "relaxation_volume_Å3": {"r²SCAN": 29.1, "HSE06": 28.9, "PBEsol": 27.4}, "relaxation_volume_with_the_Fermi_level_at_the_conduction_band_Å3": {"r²SCAN": 26.3, "HSE06": 26.1, "PBEsol": 24.3}}, "hop": {"largest_moves_between_its_ends": "Hf by (1.4, -1.4, 1.4) Å", "barrier_eV": {"r²SCAN": 2.14, "HSE06": 2.22, "PBEsol": 2.1}, "migration_dipole_eV": {"r²SCAN": [6.2, 6.2, 6.2, 2.6, -2.6, 2.6], "HSE06": [6.4, 6.4, 6.4, 2.4, -2.4, 2.4], "PBEsol": [5.9, 5.9, 5.9, 2.6, -2.6, 2.6]}, "migration_volume_Å3": {"r²SCAN": 11.9, "HSE06": 12.1, "PBEsol": 11.8}, "slopes_of_the_barrier": {"meV_per_%_of_biaxial_strain": {"(0 0 1), (0 1 0), (1 0 0)": {"r²SCAN": -81, "HSE06": -83, "PBEsol": -74}}, "meV_per_%_of_strain_under_uniaxial_stress": {"[1 1 0], [1 0 -1], [0 1 1]": {"r²SCAN": -66, "HSE06": -65, "PBEsol": -62}, "[1 -1 0], [0 1 -1], [1 0 1]": {"r²SCAN": -12, "HSE06": -15, "PBEsol": -9}}}, "classical_rates_with_an_assumed_prefactor_of_1e13_per_s": {"at_400_°C": {"log10_of_hops_per_s": {"r²SCAN": -3.0, "HSE06": -3.6, "PBEsol": -2.7}, "factor_at_1_GPa_of_pressure": {"r²SCAN": 0.28, "HSE06": 0.27, "PBEsol": 0.28}, "range_of_the_methods_in_decades": 0.9}, "at_1000_°C": {"log10_of_hops_per_s": {"r²SCAN": 4.5, "HSE06": 4.2, "PBEsol": 4.7}, "factor_at_1_GPa_of_pressure": {"r²SCAN": 0.51, "HSE06": 0.5, "PBEsol": 0.51}, "range_of_the_methods_in_decades": 0.5}}}, "agreement_of_the_methods": "Each of the defect's volumes and slopes has 3 methods. Of the 8 that aren't close to zero, they agree on every sign, and their range is a median 9% of the largest size.", "series_in_r²SCAN": {"hydrostatic_pressure": {"volume_change_%": [-1.5, 0.0, 1.5], "pressure_GPa": [1.31, 0.0, -1.22], "lowest_form": {"mean_distance_from_Hf_to_its_4_nearest_Si_Å": [2.53, 2.538, 2.547]}, "saddle": {"mean_distance_from_Hf_to_its_3_nearest_Si_Å": [2.551, 2.559, 2.568]}, "barrier_eV": [2.234, 2.141, 2.047]}, "biaxial_strain_on_(0 0 1)_unless_another_is_named": {"strain_%": [-2.0, -1.0, 0.0, 1.0, 2.0], "stress_GPa": [-3.53, -1.7, 0.0, 1.59, 3.07], "volume_change_per_unit_strain": 1.3, "lowest_form": {"mean_distance_from_Hf_to_its_4_nearest_Si_Å": [2.524, 2.531, 2.538, 2.546, 2.552]}, "saddle": {"mean_distance_from_Hf_to_its_3_nearest_Si_Å": [2.544, 2.552, 2.559, 2.566, 2.571]}, "barrier_eV": [2.229, 2.203, 2.141, 2.041, 1.908]}, "uniaxial_stress_along_[1 1 0]_unless_another_is_named": {"strain_%": [-1.0, 0.0, 1.0], "stress_GPa": [-1.63, 0.0, 1.55], "volume_change_per_unit_strain": 0.63, "lowest_form": {"mean_distance_from_Hf_to_its_4_nearest_Si_Å": [2.535, 2.538, 2.542]}, "saddle": {"direction": ["[1 -1 0]", null, "[1 1 0]"], "mean_distance_from_Hf_to_its_3_nearest_Si_Å": [2.559, 2.559, 2.566]}, "barrier_eV": [2.145, 2.141, 2.072]}}, "run_times": ["r²SCAN relaxation and search for lower states of the perfect supercell, in the DFT code (256 atoms): 131 s on 32 vCPUs (AMD EPYC).", "r²SCAN relaxation and search for lower states, in the DFT code (257 atoms): 277 s on 32 vCPUs (AMD EPYC).", "r²SCAN relaxations and searches for lower states under strain of the perfect supercell, in the DFT code, 4 runs (256 atoms): 213 to 426 s each on 32 vCPUs (AMD EPYC).", "r²SCAN relaxations and searches for lower states under strain, in the DFT code (257 atoms): 1,763 s on 32 vCPUs (AMD EPYC).", "r²SCAN saddle search and search for lower states, in the DFT code (257 atoms): 2,099 s on 32 vCPUs (AMD EPYC).", "r²SCAN saddle searches and searches for lower states under strain, in the DFT code (257 atoms): 6,615 s on 32 vCPUs (AMD EPYC 9755).", "HSE06 relaxation and search for lower states of the perfect supercell, in the DFT code (256 atoms): 55 s on one H200.", "HSE06 relaxation and search for lower states, in the DFT code (257 atoms): 3,312 s on 32 vCPUs (AMD EPYC 9755).", "HSE06 saddle search and search for lower states, in the DFT code (257 atoms): 2,276 s on 32 vCPUs (AMD EPYC).", "PBEsol relaxation and search for lower states of the perfect supercell, in the DFT code (256 atoms): 169 s on 16 vCPUs (AMD EPYC).", "PBEsol relaxation and search for lower states, in the DFT code (257 atoms): 297 s on 16 vCPUs (AMD EPYC).", "PBEsol saddle search and search for lower states, in the DFT code (257 atoms): 507 s on 16 vCPUs (AMD EPYC)."]}